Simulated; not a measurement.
{"formula": "Nb2C", "space_group": "Pnnm", "property": "Bader charges", "method": {"name": "r²SCAN, with Bader's analysis of the density", "program": "our DFT code", "known_error": "In our tests on over 100 crystals, our DFT code's and VASP's mean charges of an element differed by 0.01 e in the median, and by about 0.3 e at most, in perchlorates, where our DFT code's match a calculation with all the electrons."}, "notes": ["A Bader charge is not an oxidation state: in a salt it's usually smaller, and in an alloy it also counts how the atoms share the space.", "Our own script averages the atoms' charges, and gives any maximum of the density on a bond between two like atoms of a non-metal or metalloid to those atoms.", "Electrons between the atoms, as in an electride, count as an atom's unless the density has a maximum there."], "caution": "The crystal's structure or ground state is in some doubt; see the notes after the results.", "structure": {"cell": {"a": 4.936, "b": 5.529, "c": 3.079}, "sites": [["Nb", "4g", 0.2419, 0.3466, 0], ["C", "2a", 0, 0, 0]], "relaxed_in": "r²SCAN", "starting_structure": "a calculated one from the Open Quantum Materials Database"}, "values": {"mean_charges_e": {"Nb": 0.98, "C": -1.95}, "mean_basin_volumes_Å3": {"Nb": 15.2, "C": 11.6}}, "ground_state": {"method": "r²SCAN", "program": "our DFT code", "energy_above_hull_meV_per_atom": 11, "magnetic_order": "none"}, "notes_on_the_results": {"notes": ["The remaining notes are on the crystal's structure and ground state.", "The crystal lies 11 meV per atom above another structure of this formula, one from the Materials Project in space group Pnma."]}, "run_times": {"this_property": ["Our DFT code, r²SCAN single point with Bader charges (6 atoms, 960 k-points): 25 s on 4 vCPUs (AMD EPYC)."]}}